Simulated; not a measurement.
{"formula": "BaSrBiSbO6", "space_group": "P-1", "property": "spin–orbit splittings at the band edges", "method": {"name": "r²SCAN with spin–orbit coupling", "program": "dft", "known_error": "In our tests on 11 semiconductors with no atom heavier than tellurium, r²SCAN's split-off energies were typically 5% under the measured ones (in Carrier and Wei, arXiv:cond-mat/0403409), while its gaps are usually too narrow, and its spin splittings have had only one test against measurement (Sakano et al., arXiv:1205.3005)."}, "notes": ["The bands, and so the gap, were made self-consistent with spin–orbit coupling, with no atom moved.", "The crystal has an inversion, which with time reversal keeps every level twofold, so no band's spins are split.", "Coordinates of k are in the reciprocal axes of the conventional cell.", "The remaining notes are on the crystal's structure and ground state.", "With spin–orbit coupling a gap in r²SCAN is usually too narrow, so it needn't be nearer the real one than the gap without."], "values": {"r²SCAN_gap_without_the_coupling_eV": 2.35, "r²SCAN_gap_with_the_coupling_eV": 2.03, "valence_top_at": "zone-boundary point k = (0.5, 0.5, 0)", "conduction_bottom_at": "zone-boundary point k = (0.5, 0, 0.5)", "valence_spin_splitting_meV": 0, "valence_spin_splitting_coefficient_α_eV_Å": 0, "conduction_spin_splitting_meV": 0, "conduction_spin_splitting_coefficient_α_eV_Å": 0}, "structure": {"cell": {"a": 5.999, "b": 6.007, "c": 8.468, "alpha": 89.58, "beta": 89.41, "gamma": 89.85}, "sites": [["Ba", "2i", 0.0041, 0.5198, 0.2505], ["Sr", "2i", 0.4905, 0.0302, 0.2476], ["Bi", "1a", 0, 0, 0], ["Bi", "1h", 0.5, 0.5, 0.5], ["Sb", "1b", 0, 0, 0.5], ["Sb", "1e", 0.5, 0.5, 0], ["O", "2i", 0.0861, 0.9965, 0.7289], ["O", "2i", 0.2075, 0.2542, 0.462], ["O", "2i", 0.2378, 0.299, 0.0275], ["O", "2i", 0.2557, 0.7955, 0.4502], ["O", "2i", 0.3098, 0.7691, 0.0454], ["O", "2i", 0.439, 0.5389, 0.77]], "relaxed_in": "r²SCAN", "starting_structure": "a calculated one from the Alexandria database"}, "ground_state": {"method": "r²SCAN", "program": "dft", "energy_above_hull_meV_per_atom": 19, "magnetic_order": "none"}, "notes_on_the_results": {"notes": ["Without the coupling, neither edge is a threefold level that lies clear of the other bands, so no split-off energy is given.", "The remaining notes are on the crystal's structure and ground state.", "Without spin–orbit coupling, a wide gap in r²SCAN of an oxide of Bi is typically within about 10% of the measured edge of absorption."]}, "run_times": {"this_property": ["r²SCAN+SOC single point with band energies (20 atoms, 36 k-points, with a search for the band edges over many further k-points): 27 s on 16 vCPUs (AMD EPYC)."]}}